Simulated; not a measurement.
{"step": "Rh(CH2CHCH2)(CO)2* → Rh(CO)2* + CH2CHCH2*", "face": "Rh(211)", "about": "Part of a network of reactions for the thermal atomic layer deposition of Rh on itself. The slab was cut from the crystal at rev-vdW-DF2's lattice (a = 3.811 Å), and is 8.4 Å thick, with its lowest 50% of atoms held. It has (111) terraces three atoms wide, between (100) steps. In rev-vdW-DF2's tests of this slab with Cl, CO and an adatom, a finer k-mesh than the energies' moved an energy of adsorption by up to 0.02 eV (1.3%), a wider cell (where the site was the same) by 0.006 eV (0.4%), and more held layers by 0.03 eV (1.7%), where the percentages are of those energies' mean size. The clean slab has no moment in rev-vdW-DF2, but r²SCAN+rVV10 has a magnetic state that is 2 meV an atom lower, which isn't used.", "method": "Plane-wave PAW DFT in our DFT code. rev-vdW-DF2 made the structures and vibrations, from starts that learned potentials proposed, and r²SCAN+rVV10, optB88-vdW and RPBE are single points on those structures. optB88-vdW is close kin to rev-vdW-DF2, so their agreement shows little, and RPBE has no dispersion, so it binds large fragments too weakly. A star marks what is adsorbed. Each fragment is alone in its cell on a clean face, where a film that grows is crowded and rough. Energies are electronic, with no zero-point energy unless they say so. The slab is Rh72, with its lowest 36 atoms held, in a cell of 1.07 nm² by 25 Å, with a dipole correction. Its k-mesh is 2×2 shifted for structures and 3×3 for energies, which are extrapolated from a Gaussian smearing of 0.2 eV. Each energy had a search for lower electronic states. rev-vdW-DF2's also tested for a magnet, and the other methods have spin only where it found one. Wavenumbers are with the slab held still, so by the reduced mass the stretch of a bond to one of its atoms is too low, by up to about half where that atom is much the lighter. Reactants and products are each at their lowest found, and apart, from runs that aren't among those timed here. For a metal complex that any cycle doses, a whole silane, H2, O2, O3 and N2O, that is only among the forms in which it lands from the gas. Free molecules and solids were relaxed in rev-vdW-DF2 too, in cells and meshes of their own, and each method has one cutoff for them and the slab. Atoms count as bonded within 1.22 times the sum of their covalent radii plus 0.1 Å, and hollows of different stacking aren't told apart.", "search": "The learned potential PET-MAD began 32 scans, and refined the lowest, which it also tried at 24 other places. Another learned potential climbed from 32 copies of the lowest tops. DFT tried 3 of the lowest paths, and a lower one may exist. Moves between sites and conformers are taken to be faster than the step. One calculator jumped between all these structures, which is the likely cause of any warning on its trajectory's energy.", "known_errors": ["Against 15 barriers of small molecules on Ru, Rh, Ir and NiAl, derived from measurements (three are those of functionals that match molecular beams, one of them RPBE), the mean absolute error was 0.41 eV (46% of the mean size) in rev-vdW-DF2, 0.50 (55%) in r²SCAN+rVV10, 0.35 (39%) in optB88-vdW and 0.16 (18%) in RPBE. On average rev-vdW-DF2 put the 7 from the gas 0.56 eV (77%) too low, the 5 splittings on the surface 0.29 eV (31%) too low and the 3 recombinations 0.28 eV (22%) too high. In rev-vdW-DF2, 29 differences between them of over 0.2 eV (0.87 on average) were 58% off, and 86% had the right sign. So rev-vdW-DF2 missed our pass mark (0.2 eV and 25%, with differences under 50% off and 85% right in sign). RPBE met it. Trends between faces are barely tested. No measured case had a halogen, a precursor or a large ligand, or was on Mo or a silicide.", "In all 26 whole reactions that were checked against tabulated enthalpies (of metal halides, carbonyls and RuO₄), all four methods put the way from the gaseous precursor to the film too far uphill, by a mean 1.6 to 1.9 eV a molecule (47% to 57% of the mean size). Their spread doesn't show this error, and how it's shared among the steps is unknown.", "A random 162 steps were searched again on PET-MAD alone, about three times as hard and from another seed. In rev-vdW-DF2 its top was over 0.1 eV lower (about 14% of a typical barrier) in 24, and that much higher in 11. Only 10 of the lower ones were converged saddles that lead to the products, and those were at most 0.5 eV lower.", "As a test of the program alone, VASP made r²SCAN+rVV10 single points on the same structures for 1099 steps of smaller fragments without spin. Its barriers differed from our DFT code's by a mean 0.004 eV (0.6% of their mean size), and by at most 0.03."], "top_above_the_reactants_eV": {"rev-vdW-DF2": 0.04, "r²SCAN+rVV10": 0.09, "optB88-vdW": -0.03, "RPBE": -0.15, "range": "0.24 eV, of values near zero (0.12 eV without RPBE)"}, "top_above_the_free_molecule_eV": {"rev-vdW-DF2": -4.26, "r²SCAN+rVV10": -4.81, "optB88-vdW": -4.2, "RPBE": -2.45, "range": "2.36 eV, 60% of their mean size (0.61 eV without RPBE)", "signs": "agree"}, "reaction_energy_eV": {"rev-vdW-DF2": -0.41, "r²SCAN+rVV10": -0.42, "optB88-vdW": -0.42, "RPBE": -0.59, "range": "0.18 eV, 39% of their mean size (0.01 eV without RPBE)", "signs": "agree"}, "rates": {"about": "By transition-state theory, at kT/h over the highest in free energy of the top and the two sides, with no tunnelling, diffusion or count of equivalent paths. Where two fragments meet, a constant is per site, and is to be multiplied by both coverages. The adsorbate's atoms vibrate harmonically on a rigid slab, with imaginary modes and those under 50 cm⁻¹ raised to that, which understates the entropy of what is loosely bound.", "°C": [200, 300, 400], "forward": {"rev-vdW-DF2_zero_point_change_to_the_top_eV": 0.0, "rev-vdW-DF2_prefactor_over_the_top_at_300_°C_per_s": "1.7e+13", "log10_rate_constant_per_s": {"rev-vdW-DF2": [12.7, 12.9, 12.9], "r²SCAN+rVV10": [12.2, 12.4, 12.5], "optB88-vdW": [13.0, 13.1, 13.1], "RPBE": [13.0, 13.1, 13.1], "range": [0.8, 0.7, 0.6], "range_without_RPBE": [0.8, 0.7, 0.6]}}, "backward": {"rev-vdW-DF2_zero_point_change_to_the_top_eV": 0.0, "rev-vdW-DF2_prefactor_over_the_top_at_300_°C_per_s": "9.3e+12", "log10_rate_constant_per_s": {"rev-vdW-DF2": [8.2, 9.0, 9.6], "r²SCAN+rVV10": [7.5, 8.5, 9.2], "optB88-vdW": [8.4, 9.2, 9.8], "RPBE": [6.6, 7.7, 8.5], "range": [1.8, 1.5, 1.3], "range_without_RPBE": [0.9, 0.7, 0.6]}}, "from_the_gas": {"about": "Of an ideal gas that is trapped at every collision, and then either leaves or takes this step, on 15 sites a nm².", "collisions_per_site_and_s_at_10_Pa": [5700.0, 5200.0, 4800.0], "log10_chance_per_collision": {"rev-vdW-DF2": [0.0, 0.0, 0.0], "r²SCAN+rVV10": [0.0, 0.0, 0.0], "optB88-vdW": [0.0, 0.0, 0.0], "RPBE": [0.0, 0.0, 0.0], "range": [0.0, 0.0, 0.0], "range_without_RPBE": [0.0, 0.0, 0.0]}}}, "in_rev-vdW-DF2": {"apart": {"Rh(CH2CHCH2)(CO)2*": "Rh to 5 Rh; C to 2 Rh; H to 1 Rh; C to 1 Rh (×3)", "Rh(CO)2*": "Rh to 5 Rh; C to 2 Rh; C to 1 Rh", "CH2CHCH2*": "C to 1 Rh (×2); C to 2 Rh"}, "along_the_path": {"before": {"eV_against_the_top_on_the_structures_mesh": -0.22, "parting_Rh1–C7_Å": 2.75, "bonded": "Rh to 5 Rh; C to 1 Rh (×5)"}, "top": {"eV_against_the_top_on_the_structures_mesh": 0.0, "parting_Rh1–C7_Å": 3.31, "bonded": "Rh to 5 Rh; C to 1 Rh (×4)"}, "after": {"eV_against_the_top_on_the_structures_mesh": -0.12, "parting_Rh1–C7_Å": 3.6, "bonded": "Rh to 5 Rh; C to 1 Rh (×4)"}}, "at_the_top": {"bonds_to_the_slab_Å": {"Rh1–Rh(s)": [2.63, 2.67, 2.69, 2.69, 2.77], "C2–Rh(s)": [2.14], "C5–Rh(s)": [2.23], "C7–Rh(s)": [2.12], "C12–Rh(s)": [2.04]}, "own_bonds_Å": {"C2–C5": 1.42, "C5–C7": 1.45, "Rh1–C10": 1.87, "C10–O11": 1.16, "Rh1–C12": 1.97, "C12–O13": 1.18}, "bader_charge_e": -0.31, "bader_charges_e": {"Rh1": 0.24, "C2": -0.11, "C5": -0.07, "C7": -0.11, "C10": 0.91, "O11": -1.11, "C12": 0.81, "O13": -1.08}, "work_function_eV": {"clean": 5.15, "with_it": 5.21}, "d_band_centre_of_the_bonded_atoms_when_clean_eV": -1.73, "largest_move_of_a_slab_atom_Å": 0.12, "wavenumbers_cm-1": "64i 31 43 67 74 82 98 115 139 191 249 326 331 358 375 399 404 421 464 468 649 713 887 892 928 953 961 1172 1197 1352 1410 1449 1798 1929 2955 2991 3025 3043 3075", "structure_Å": "Rh1 0.00 0.00 0.86; C2 2.38 -4.28 2.13; H3 2.93 -3.35 2.27; H4 2.88 -5.19 2.48; C5 0.96 -4.26 2.13; H6 0.43 -5.20 2.28; C7 0.16 -3.04 2.16; H8 0.69 -2.15 2.53; H9 -0.85 -3.15 2.58; C10 1.03 1.07 2.00; O11 1.54 1.68 2.83; C12 -1.76 0.07 1.75; O13 -2.33 0.47 2.70; Rh(s) -0.98 0.84 -1.44; Rh(s) 1.14 -0.91 -1.40; Rh(s) 1.47 1.65 -0.65; Rh(s) -0.27 -2.66 0.11; Rh(s) -2.41 -0.91 0.09; Rh(s) 1.81 -4.38 0.07"}}, "notes": ["In RPBE the top lies below the reactants or the products, so the barrier is only the rise to the higher of those."], "run_times": ["a search for a fragment's poses with the learned potential PET-MAD (85 atoms): 1,250 s on 16 vCPUs (AMD EPYC).", "a search for a step's saddles with the learned potential PET-MAD (85 atoms): 1,206 s on 16 vCPUs (Intel Xeon).", "rev-vdW-DF2 search for a saddle and its ends in our DFT code, with the learned potential PET-MAD choosing the steps, 3 runs (85 atoms): 283 to 5,625 s each on 16 vCPUs (AMD EPYC, Intel Xeon).", "rev-vdW-DF2 relaxation of a slab in our DFT code (72 atoms): 34 s on 16 vCPUs (AMD EPYC).", "rev-vdW-DF2 single point on a slab in our DFT code, with a search for lower electronic states, 3 runs (72 to 85 atoms): 25 to 380 s each on 16 vCPUs (AMD EPYC).", "r²SCAN+rVV10 single point on a slab in our DFT code, with a search for lower electronic states, 2 runs (72 to 85 atoms): 122 to 188 s each on 16 vCPUs (AMD EPYC).", "optB88-vdW single point on a slab in our DFT code, with a search for lower electronic states, 2 runs (72 to 85 atoms): 38 to 75 s each on 16 vCPUs (AMD EPYC).", "RPBE single point on a slab in our DFT code, with a search for lower electronic states, 2 runs (72 to 85 atoms): 29 to 43 s each on 16 vCPUs (AMD EPYC).", "searches for saddles and their ends with a learned potential, and not DFT (85 atoms): 32 s on one shared H100.", "rev-vdW-DF2 force constants of an adsorbate by finite differences in our DFT code, 3 runs (85 atoms): 422 to 625 s each on 16 vCPUs (AMD EPYC)."]}